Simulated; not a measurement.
{"material": "amorphous Ge₄₈Se₅₂", "family": "selector and phase-change alloys", "design": {"base": "Ge", "second": "Se", "second_percent": 52, "third": null, "third_percent": 0, "fourth": null, "fourth_percent": 0}, "nominal_atomic_percent": {"Ge": 48.0, "Se": 52.0}, "method": "One cell of this glass, which learned potentials quenched from the melt and DFT then relaxed. One cell's values scatter about the glass's. The melts were cooled under a load, which was chosen to bring six trial glasses near their measured densities. So fast a quench leaves more disorder than a real glass has, and the composition may really crystallise or unmix. VASP then calculated the cells in r²SCAN+rVV10 at one k-point, without spin. A cell counts as relaxed if no force is over 0.15 eV/Å. A learned potential proposes how the ions follow a strain or a field, and directions in which it slides are pinned. That can leave one cell's modulus a fifth too high. The moduli are Voigt's averages, an upper bound. Neighbours are counted within 0.4 Å of the sum of their covalent radii but not across four-membered rings, and their means are over the atoms. The mean bond length averages each kind of bond's median. The formation energy is from the elements' crystals and molecules, whose runs had their own cutoff and k-meshes, with no correction. The electrons' responses are plain r²SCAN's. The spectrum is of independent electrons on a finer mesh, with the empty bands raised by HSE06's shift. Tauc's line is fitted where α is 100,000 to 400,000 per cm. The index is at 1550 nm, from that spectrum alone. The index leaves out the defects' absorption, below the Tauc gap or under 0.25 eV in r²SCAN. A nearly gapless cell's index can be a fifth from the others'.", "check_against_measurements": {"summary": "Against measurements on chalcogenide films and glasses, this method's mean error, and its root-mean-square error in a change, were: density 3% low and 4% (32 cases, and 1 with no value); Young's modulus 14% low and 20% (32 cases); index 7% high and 11% (18 cases); dielectric constant κ 4% high and 24% (8 cases, and 2 with no value); Tauc gap 22% low and 29% (27 cases). Over amorphous materials of all sorts, they were 1% high and 2% for 50 bond lengths, and 1% high and 13% for 53 coordination numbers. Between like materials the Tauc gap did no better than predicting no change. There were too few cases to judge dielectric constant κ. No formation energy or thermal conductivity was compared.", "properties": {"density": {"bar": "met", "least_change_taken_as_resolved": "10%"}, "Young's modulus": {"bar": "missed, with an error in a change of 20%, against a bar of 13% and 44% for predicting no change", "least_change_taken_as_resolved": "22%"}, "refractive index": {"bar": "missed, with an error in a change of 11%, against a bar of 3.5% and 22% for predicting no change", "least_change_taken_as_resolved": "13%"}, "mean bond length": {"bar": "missed, with an error in a change of 2.7% among films, against a bar of 2% and 22% for predicting no change", "least_change_taken_as_resolved": "4%"}, "mean coordination number": {"bar": "missed, with an error in a change of 13% (15% among films), against a bar of 10% and 69% for predicting no change", "least_change_taken_as_resolved": "17%"}}, "failed": {"Tauc gap, between like materials": "an error in a change of 29%, against a bar of 9% and 24% for predicting no change"}}, "atoms_in_the_cell": {"Ge": 48, "Se": 52}, "density_g_per_cm3": 4.851, "youngs_modulus_gpa": 32.507, "mean_coordination": 2.96, "mean_bond_length_angstrom": 2.508, "formation_energy_ev_per_atom": -0.137, "static_dielectric_constant": 20.832, "refractive_index": 3.497, "tauc_gap_ev": 0.775, "bulk_modulus_gpa": 24.489, "shear_modulus_gpa": 12.71, "electronic_dielectric_constant": 11.013, "hse06_gap_between_levels_at_gamma_ev": 0.845, "failures": [], "structure_from_the_learned_potential": {"cubic_cell_side_angstrom": 13.811, "positions_angstrom": {"Ge": [[12.728, 2.988, 1.585], [7.486, 8.003, 9.174], [2.976, 7.371, 11.476], [9.94, 1.749, 7.335], [9.537, 10.33, 6.852], [9.434, 13.272, 9.984], [9.086, 5.6, 12.568], [9.681, 3.713, 3.846], [3.415, 2.236, 7.14], [0.533, 8.102, 10.824], [13.499, 8.692, 5.426], [5.682, 7.652, 2.37], [1.917, 5.198, 2.732], [12.177, 4.893, 11.672], [11.914, 11.076, 3.194], [4.99, 5.128, 4.757], [3.526, 6.286, 7.743], [10.456, 5.852, 8.717], [8.739, 8.904, 13.68], [13.701, 10.302, 7.392], [3.923, 9.525, 9.061], [4.027, 0.9, 10.031], [8.489, 4.037, 10.752], [4.632, 12.698, 3.947], [13.643, 2.037, 8.351], [12.364, 7.342, 13.465], [9.323, 1.35, 1.447], [1.175, 8.706, 3.278], [6.404, 12.231, 12.034], [3.701, 9.231, 2.848], [6.921, 2.037, 11.179], [11.757, 11.659, 6.759], [1.589, 1.627, 13.311], [5.738, 5.822, 0.593], [10.446, 5.056, 0.794], [1.197, 12.108, 8.543], [12.458, 0.244, 13.215], [7.614, 12.547, 6.331], [13.281, 11.69, 10.501], [11.555, 5.158, 6.399], [2.961, 2.225, 4.554], [13.018, 9.879, 13.506], [3.12, 4.392, 0.652], [4.195, 1.162, 13.659], [5.903, 11.307, 0.704], [1.758, 3.973, 10.11], [11.422, 11.782, 13.249], [7.344, 1.473, 4.368]], "Se": [[10.972, 5.613, 4.093], [10.254, 11.828, 1.604], [3.591, 10.71, 0.979], [2.946, 6.352, 4.609], [7.89, 10.585, 5.098], [8.079, 11.574, 8.534], [0.89, 3.942, 13.374], [9.187, 8.007, 7.305], [1.102, 0.244, 7.112], [0.852, 3.305, 3.792], [8.41, 3.895, 1.82], [1.837, 8.447, 8.653], [0.095, 0.627, 1.304], [7.193, 7.09, 12.732], [12.626, 12.719, 4.702], [6.712, 6.713, 4.347], [4.872, 3.22, 3.336], [5.157, 4.291, 6.961], [6.342, 13.032, 2.36], [4.599, 9.18, 11.281], [2.665, 0.105, 3.44], [11.452, 13.43, 8.415], [6.39, 0.881, 9.197], [1.068, 10.499, 12.139], [12.122, 2.667, 6.358], [9.33, 0.082, 5.413], [11.051, 1.814, 3.294], [3.458, 6.831, 0.009], [10.666, 3.439, 9.949], [3.889, 5.548, 10.128], [5.611, 0.062, 5.923], [9.828, 11.326, 11.558], [13.633, 6.482, 6.313], [12.397, 9.586, 9.283], [11.335, 9.078, 4.373], [4.159, 10.548, 4.827], [8.238, 3.458, 5.691], [7.892, 5.398, 8.809], [0.22, 0.734, 11.504], [4.703, 2.81, 11.779], [7.253, 9.483, 1.859], [3.621, 11.809, 8.41], [0.148, 6.806, 2.25], [1.572, 3.817, 7.547], [10.612, 7.064, 11.383], [5.391, 8.267, 7.61], [13.648, 5.583, 9.838], [10.917, 2.077, 13.399], [0.145, 10.61, 1.905], [7.491, 0.54, 12.924], [4.008, 13.046, 12.036], [10.371, 7.564, 1.286]]}}, "structure_relaxed_by_dft": {"cubic_cell_side_angstrom": 13.749, "positions_angstrom": {"Ge": [[12.7, 2.961, 1.677], [7.318, 7.715, 9.041], [2.859, 7.326, 11.373], [9.977, 1.744, 7.483], [9.681, 9.932, 6.914], [9.394, 13.276, 9.988], [9.07, 5.544, 12.485], [9.617, 3.708, 3.78], [3.388, 2.183, 7.072], [0.394, 8.157, 10.664], [13.387, 8.812, 5.407], [5.624, 7.667, 2.315], [1.885, 5.178, 2.689], [12.097, 4.796, 11.563], [11.946, 11.233, 3.164], [4.969, 5.133, 4.682], [3.426, 6.22, 7.684], [10.164, 5.968, 8.475], [8.719, 8.871, 13.571], [13.41, 10.564, 7.203], [3.888, 9.47, 9.033], [3.974, 1.137, 10.124], [8.566, 3.843, 10.783], [4.698, 12.641, 4.005], [13.591, 2.04, 8.356], [12.292, 7.255, 13.368], [9.293, 1.212, 1.485], [1.144, 8.708, 3.287], [6.318, 12.1, 11.969], [3.643, 9.215, 2.848], [6.972, 1.966, 11.236], [11.446, 11.923, 6.513], [1.625, 1.635, 13.318], [5.692, 5.824, 0.578], [10.433, 5.012, 0.731], [1.245, 12.018, 8.448], [12.417, 0.243, 13.131], [7.707, 12.352, 6.389], [13.284, 11.733, 10.434], [11.443, 5.114, 6.352], [2.998, 2.203, 4.49], [12.924, 9.799, 13.437], [3.082, 4.378, 0.61], [4.255, 1.12, 13.739], [5.863, 11.249, 0.698], [1.801, 3.856, 10.025], [11.376, 11.75, 13.147], [7.398, 1.417, 4.361]], "Se": [[11.085, 5.505, 4.001], [10.236, 11.968, 1.578], [3.56, 10.691, 0.958], [2.902, 6.345, 4.553], [7.827, 10.336, 5.278], [8.133, 11.518, 8.593], [0.816, 3.934, 13.359], [8.749, 7.467, 7.009], [1.172, 0.296, 7.084], [0.844, 3.266, 3.777], [8.372, 3.894, 1.722], [1.795, 8.457, 8.584], [0.094, 0.611, 1.317], [7.164, 7.025, 12.649], [12.93, 12.772, 4.616], [6.665, 6.739, 4.285], [4.852, 3.231, 3.237], [5.114, 4.296, 6.882], [6.412, 12.895, 2.405], [4.581, 9.092, 11.246], [2.755, 0.09, 3.361], [11.488, 13.523, 8.479], [6.284, 1.062, 9.179], [1.043, 10.45, 12.067], [12.096, 2.624, 6.377], [9.327, 0.049, 5.432], [10.964, 1.76, 3.35], [3.403, 6.816, 0.004], [10.722, 3.245, 9.966], [3.862, 5.458, 10.069], [5.716, 0.058, 5.94], [9.725, 11.285, 11.526], [13.348, 6.711, 6.549], [12.33, 9.676, 9.189], [11.239, 9.235, 4.31], [4.107, 10.516, 4.852], [8.166, 3.495, 5.614], [7.79, 5.054, 8.851], [0.279, 0.715, 11.469], [4.821, 2.874, 11.954], [7.242, 9.443, 1.807], [3.68, 11.762, 8.397], [0.135, 6.809, 2.209], [1.578, 3.826, 7.47], [10.589, 7.033, 11.293], [5.287, 8.191, 7.53], [13.652, 5.505, 9.799], [10.843, 2.02, 13.364], [0.166, 10.592, 1.848], [7.473, 0.39, 12.925], [3.95, 13.05, 11.986], [10.322, 7.539, 1.263]]}}, "run_times": ["melt and quench on a learned NEP in LAMMPS, and an anneal on PET-MAD-S 1.6, 6 runs (100 atoms): 841 to 1,242 s each on 4 vCPUs (AMD EPYC, Intel Xeon).", "r²SCAN+rVV10 relaxation in VASP, 6 runs (100 atoms): 510 to 1,017 s each on 16 vCPUs (AMD EPYC, Intel Xeon).", "r²SCAN response to a field in VASP, 3 runs (100 atoms): 1,156 to 1,528 s each on 16 vCPUs (AMD EPYC, Intel Xeon).", "r²SCAN+rVV10 force constants in VASP, 3 runs (100 atoms): 444 to 748 s each on 16 vCPUs (AMD EPYC).", "r²SCAN+rVV10 elastic constants in VASP, 6 runs (100 atoms): 583 to 904 s each on 16 vCPUs (AMD EPYC, Intel Xeon).", "HSE06 levels in VASP, 4 runs (100 atoms): 135 to 229 s each on 16 vCPUs (AMD EPYC, Intel Xeon).", "r²SCAN optical spectrum in VASP, 4 runs (100 atoms): 331 to 587 s each on 16 vCPUs (AMD EPYC, Intel Xeon).", "r²SCAN response to a field in VASP, with no result: 46 s on 16 vCPUs (Intel Xeon)."]}